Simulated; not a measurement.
{"formula": "Cs2In2Bi2O", "space_group": "C2/m", "property": "effective masses", "method": {"name": "r²SCAN+rVV10 without spin–orbit coupling or phonons, as the bare bands' conductivity masses, averaged over each edge's carriers at 300 K", "program": "The DFT code and BoltzTraP2 26.3.1", "known_error": "In our tests on two lead chalcogenides, of whose gaps spin–orbit coupling takes much, masses without it were about four times the measured ones or more."}, "notes": ["A carrier's mass is the harmonic mean over directions.", "The distance to the next band is the least at one k-point, among the states within 0.1 eV of the edge.", "Coordinates of k are in the reciprocal axes of the conventional cell.", "The remaining notes are on the crystal's structure and ground state.", "The ground state's two gaps alone don't show whether spin–orbit coupling has inverted the bands.", "Without spin–orbit coupling, the gap in r²SCAN+rVV10 of a compound of Pb, Bi or Po can be far wider than the real one, as it is in PbTe and Bi₂Te₃.", "With spin–orbit coupling a gap in r²SCAN+rVV10 is usually too narrow, unless the bands are inverted, so it needn't be nearer the real one than the gap without."], "caution": "Some of these results are doubtful; see the notes after them.", "structure": {"cell": {"a": 13.781, "b": 4.734, "c": 8.656, "beta": 121.93}, "sites": [["Cs", "4i", 0.4546, 0, 0.7104], ["In", "4i", 0.1697, 0, 0.0645], ["Bi", "4i", 0.1918, 0, 0.7358], ["O", "2a", 0, 0, 0]], "relaxed_in": "r²SCAN+rVV10", "starting_structure": "a calculated one from the Alexandria database"}, "values": {"electron_mass_mₑ": 0.27, "electron_masses_by_direction_mₑ": {"along b": 0.12, "at 15° from a": 0.57, "at 15° from the normal to the ab plane": 1.1}, "electron_density_of_states_mass_mₑ": 0.61, "effective_density_of_conduction_states_at_300_K_per_cm3": 1.2e+19, "conduction_bottom_at": "near k = (1.06, 0, −0.2)", "distance_to_the_next_conduction_band_eV": 0.67, "hole_mass_mₑ": 0.92, "hole_masses_by_direction_mₑ": {"along b": 0.68, "at 14° from c": 0.8, "at 14° from the normal to the bc plane": 1.9}, "hole_density_of_states_mass_mₑ": 1.3, "effective_density_of_valence_states_at_300_K_per_cm3": 3.7e+19, "valence_top_at": "Γ", "distance_to_the_next_valence_band_eV": 0.0}, "ground_state": {"method": "r²SCAN+rVV10", "program": "dft", "energy_above_hull_meV_per_atom": 21, "magnetic_order": "none"}, "notes_on_the_results": {"notes": ["Spin–orbit coupling, which is left out, takes much of HSE06's gap, so the real masses may be far from these, and even several times lighter.", "Spin–orbit coupling may invert these bands, which would make these masses false.", "With spin–orbit coupling the conduction bottom is at Γ, so the electrons' masses may differ from these."]}, "run_times": {"this_property": ["r²SCAN+rVV10 single point with band energies, 5 runs (7 atoms, 108 k-points): from 7 s (bands at 64 k-points) to 24 s (bands at 274 k-points) on 16 vCPUs (Intel Xeon), summing to 80 s.", "r²SCAN+rVV10 single point with band energies (7 atoms, 108 k-points, bands at 12 k-points): 17 s on 4 vCPUs (Intel Xeon).", "BoltzTraP2, band interpolation and Boltzmann transport (7 atoms, 3 bands, 563 irreducible k-points): 31 s on 4 vCPUs (AMD EPYC).", "Together these used 25 vCPU-minutes."]}}